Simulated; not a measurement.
{"formula": "Cs2Mo3O10", "space_group": "C2/c", "property": "elastic stiffness", "method": {"name": "r²SCAN, from the stresses under strains of about 1% with the atoms relaxed, at 0 K", "program": "dft", "known_error": "In our tests of r²SCAN on semiconductors and insulators without moments, the bulk modulus was typically 6% from the measured one (167 crystals), and the shear modulus 4%, mostly too high (57)."}, "notes": ["The constants are the independent ones, in Voigt's notation, with x along a and y in the plane of a and b.", "The first three moduli are a polycrystal's, as Hill's means of Reuss's and Voigt's bounds, and they give the sound speeds and the Debye temperature. The hydrostatic bulk modulus is a single crystal's, in the limit of zero pressure. The minimum conductivity is Cahill's estimate of what vibrations alone would carry in the same solid fully disordered, at high temperature, and isn't the crystal's.", "An elastically stable crystal can still have unstable vibrations.", "The remaining notes are on the crystal's structure and ground state.", "In a wide-gap oxide of Ti, V, Nb, Ta, Mo or W, the gap in r²SCAN is typically 0 to 15% below the measured edge of absorption, by our tests."], "structure": {"cell": {"a": 14.548, "b": 8.536, "c": 9.506, "beta": 97.03}, "sites": [["Cs", "8f", 0.178, 0.0775, 0.1616], ["Mo", "4e", 0, 0.7684, 0.25], ["Mo", "8f", 0.1051, 0.4339, 0.5249], ["O", "8f", 0.0238, 0.4312, 0.904], ["O", "8f", 0.0473, 0.1062, 0.88], ["O", "8f", 0.1159, 0.2934, 0.684], ["O", "8f", 0.1419, 0.3137, 0.3987], ["O", "8f", 0.1927, 0.4355, 0.0789]], "relaxed_in": "r²SCAN", "starting_structure": "a measured one from the Crystallography Open Database"}, "values": {"bulk_modulus_GPa": 21.2, "shear_modulus_GPa": 8.3, "young_modulus_GPa": 22.0, "poisson_ratio": 0.33, "elastically_stable": true, "elastic_constants_GPa": {"C11": 27.9, "C12": 15.6, "C13": 19.3, "C22": 27.5, "C23": 14.9, "C33": 42.5, "C44": 7.0, "C55": 16.8, "C66": 6.3, "C15": -1.7, "C25": -4.4, "C35": 1.0, "C46": -1.9}, "density_g_per_cm3": 4.05, "hydrostatic_bulk_modulus_GPa": 20.5, "bulk_modulus_bounds_GPa": [20.5, 21.9], "shear_modulus_bounds_GPa": [7.4, 9.2], "universal_anisotropy_index": 1.3, "bulk_over_shear_modulus": 2.56, "young_moduli_along_x_y_z_GPa": [15.6, 17.3, 27.7], "linear_compressibilities_along_x_y_z_per_TPa": [18.6, 23.4, 6.71], "longitudinal_sound_speed_km_per_s": 2.83, "transverse_sound_speed_km_per_s": 1.43, "mean_sound_speed_km_per_s": 1.61, "debye_temperature_K": 178, "minimum_lattice_thermal_conductivity_W_per_m_K": 0.44}, "ground_state": {"method": "r²SCAN", "program": "dft", "energy_above_hull_meV_per_atom": 0, "magnetic_order": "none"}, "run_times": {"this_property": ["r²SCAN relaxation in a fixed cell for the elastic constants, 9 runs (30 atoms, 36 k-points): from 22 s (3 steps) to 52 s (9 steps) on 16 vCPUs (AMD EPYC), summing to 5.5 min."]}}